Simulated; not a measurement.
{"formula": "ZrCuSi", "space_group": "I4/mmm", "property": "Bader charges", "method": {"name": "r²SCAN, with Bader's analysis of the density", "program": "our DFT code", "known_error": "In our tests on over 100 crystals, our DFT code's and VASP's mean charges of an element differed by 0.01 e in the median, and by about 0.3 e at most, in perchlorates, where our DFT code's match a calculation with all the electrons."}, "notes": ["A Bader charge is not an oxidation state: in a salt it's usually smaller, and in an alloy it also counts how the atoms share the space.", "Our own script averages the atoms' charges, and gives any maximum of the density on a bond between two like atoms of a non-metal or metalloid to those atoms.", "Electrons between the atoms, as in an electride, count as an atom's unless the density has a maximum there."], "caution": "The crystal's structure or ground state is in some doubt; see the notes after the results.", "structure": {"cell": {"a": 3.748, "c": 13.313}, "sites": [["Zr", "4e", 0, 0, 0.1704], ["Cu", "4c", 0, 0.5, 0], ["Si", "4e", 0, 0, 0.3794]], "relaxed_in": "r²SCAN", "starting_structure": "a calculated one from the Alexandria database"}, "values": {"mean_charges_e": {"Zr": 1.43, "Cu": -0.32, "Si": -1.11}, "mean_basin_volumes_Å3": {"Zr": 14.8, "Cu": 13.0, "Si": 19.0}}, "ground_state": {"method": "r²SCAN", "program": "our DFT code", "energy_above_hull_meV_per_atom": 5, "magnetic_order": "none"}, "notes_on_the_results": {"notes": ["The remaining notes are on the crystal's structure and ground state.", "The crystal lies 5 meV per atom above another structure of this formula, one from the Materials Project in space group Pnma."]}, "run_times": {"this_property": ["Our DFT code, r²SCAN single point with Bader charges (6 atoms, 1,125 k-points): 15 s on 4 vCPUs (AMD EPYC)."]}}